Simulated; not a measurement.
{"formula": "Ga7AlP8", "space_group": "F-43m", "property": "self-trapping of a carrier as a small polaron", "of": {"carrier": "electron"}, "method": {"name": "r²SCAN supercell at one k-point, searched from several distortions in PBEsol, with the carrier's self-interaction avoided by taking its energy from an orbital of the distorted, neutral cell and its forces from a run with a twentieth of it", "program": "VASP 6.6.1, with our DFT code for the permittivities", "known_error": "In 34 cases in oxides and halides, of which only three were free holes, it agreed with measurement on whether a carrier traps itself."}, "notes": ["A starting distortion around a single atom was calculated for Ga, and for no other element.", "Only a few of the crystal's bonds and sites were distorted, so a trap elsewhere isn't ruled out.", "The remaining notes are on the crystal's structure and ground state.", "The gap in r²SCAN is typically 20 to 30% too narrow, by our tests."], "structure": {"cell": {"a": 10.912}, "sites": [["Ga", "4a", 0, 0, 0], ["Ga", "24g", 0.0001, 0.25, 0.25], ["Al", "4b", 0.5, 0.5, 0.5], ["P", "16e", 0.375, 0.375, 0.375], ["P", "16e", 0.875, 0.875, 0.875]], "relaxed_in": "r²SCAN", "starting_structure": "an ordered model of a disordered alloy, made by putting other elements into a structure from the Materials Project or the Crystallography Open Database and relaxing it with the learned potential PET-OMat"}, "values": {"trapping_energy_eV": 0.0}, "ground_state": {"method": "r²SCAN", "program": "our DFT code", "energy_above_hull_meV_per_atom": 2, "magnetic_order": "none"}, "notes_on_the_results": {"notes": ["The supercell has 64 atoms, and its images lie 10.9 Å apart. In that cell, at one mean-value k-point, away from Γ, VASP relaxed three starting distortions with PBEsol, in which none bound the electron, and then the likeliest of them with r²SCAN. In r²SCAN, at that k-point, the undistorted cell's lowest empty orbital is 71% on Ga and 27% on P, counting only what lies within spheres about the atoms, which would miss much of it if it is s-like.", "No self-trapped electron was found. From the likeliest starting structure it spread too far to count as localised in both functionals, even when the forces that it exerts on the atoms were artificially increased. So the trapping energy is given as 0. A large polaron, wider than the cell, isn't ruled out."]}, "run_times": {"this_property": ["Our DFT code, r²SCAN single point (16 atoms, 3×3×3 k-mesh): 6 s on 4 vCPUs (AMD EPYC).", "Our DFT code, r²SCAN DFPT Γ-point phonons, permittivity and Born charges with their ground state (16 atoms, 4×4×4 k-mesh, 4×4×4 k-mesh for the density and further k-points of its own for the field's response): 49 s on 16 vCPUs (AMD EPYC)."]}}